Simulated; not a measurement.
{"material": "amorphous SiO₂/largely crystalline HfO₂ with an oxide layer of 75% Sr and 25% Zr", "family": "dipole layers between amorphous silica and largely crystalline hafnia", "design": {"dopant": "Sr", "codopant": "Zr", "share": 25}, "added_cations_1e14_per_cm2": {"Sr": 5.44, "Zr": 1.81}, "method": "Learned potentials made this structure. NEP89 quenched the two films, and PET-MAD relaxed them, and then, with every mass set to 25 u, melted the middle of the stack at 5000 K, held it at 3200 K for 4.5 ps, cooled it to 1400 K in 9 ps and then to 100 K, and relaxed it. r²SCAN at 500 eV (PAW, Γ point, dipole correction) then relaxed it for up to 12 steps, towards 0.12 eV/Å. Atoms tagged 0 stayed where the potentials put them, and those tagged 2 moved as one body. The undoped stacks' and crystalline oxides' values were calculated beforehand in the DFT code, with the same PAW files. A threshold shift is the vacuum step of a blank, which is the same stack with a layer of HfO₂, less this stack's.", "check_against_measurements": "This method missed its check: for six elements, differences between mean shifts were 0.32 V off, where 0.25 was allowed and predicting no change gives 0.44. That supports a large change's direction, and not its size. The other quantities are unchecked. Measured with Sr alone, in other stacks: the most negative of five caps of unknown dose (Kirsch et al., Applied Physics Letters, 2008), whose shifts were 0.25 to 0.6 V in size (Sivasubramani et al., VLSI Symposium 2007). No measured shift was compared for Zr.", "limits": "There is no silicon channel, gate metal or fixed charge, and the layer was put at the interface by hand. The potentials have no explicit long-range electrostatics. PET-MAD's energies favour large dipoles more than r²SCAN's do, so it probably exaggerates differences between layers. The slab's free faces can set its gap. The melt's height is fixed by an assumed volume for each oxide, which the added thickness mostly repeats.", "note": "This is one small glass. Its step scatters from glass to glass by 0.6 to 1.2 V, depending on the layer, so only the mean of many is a prediction. A state's shares are as the DFT code divides it among the atoms, and another division would give other shares.", "zero_of_the_shifts": "The blank only adds HfO₂ to HfO₂, which should shift nothing, yet its vacuum step lies 0.26 ± 0.05 V from that of the stack with no layer, for an unknown cause. So the zero of these shifts is unsure by about that much, and those from the blank were mostly more negative than the measured ones.", "threshold_shift_of_all_cells_V": {"mean": -1.057, "standard_error": 0.075, "cells": 128, "mean_from_the_stack_with_no_layer": -0.793}, "r2SCAN": {"vacuum_step_hafnia_less_silica_eV": -0.627, "slab_gap_eV": 4.359, "highest_filled_state_shares": {"O": 0.94, "Si": 0.0, "Hf": 0.03, "Zr": 0.0, "Sr": 0.02}, "lowest_empty_state_shares": {"O": 0.58, "Si": 0.09, "Hf": 0.12, "Zr": 0.08, "Sr": 0.13}, "threshold_shift_V": 0.08, "largest_force_left_eV_per_angstrom": 0.46, "dopants": {"Sr": {"effective_coordination_number": 4.99, "oxygen_bond_angstrom": 2.512, "share_of_its_oxygens_on_Si": 0.52, "share_of_its_oxygens_on_Hf": 0.39}, "Zr": {"effective_coordination_number": 4.91, "oxygen_bond_angstrom": 2.05, "share_of_its_oxygens_on_Si": 0.25, "share_of_its_oxygens_on_Hf": 0.58}}, "Si_O_Si_bridges": 44, "oxygens_on_one_Si": 8, "O_O_bonds": 0}, "structure_from_the_learned_potentials": {"cell_angstrom": [10.5, 10.5, 29.0], "elements": "O O Si Si O O O O O Si O O O Si Si Si O O Si O Si O O Si O Si O Si O O O O O O O Si Si O Si O Si Si Si O O O Si Si O Si O O O O Si O O Si O O O O O O Si O O O O O Si O Hf O O O O Hf Hf Hf O O O O O Hf O Hf O Hf O O O O Hf Hf O O Hf O O O Hf Hf Hf O O O O Hf O O Hf O O Hf Hf O O O O O O O O Hf O Hf O O O O Hf O O O Hf Hf O Hf O O Hf O Zr Sr Sr O O O O Sr O O Sr Zr Sr O O O O Sr", "tags": "010111000101001111101011001110110110000000100001010000011011101101010011221212221111212121112222121211121222112221121122122111121112122122211212111111111111111111", "positions_angstrom": [[4.548, 9.423, 6.188], [9.816, 3.648, 9.249], [1.286, 8.733, 8.797], [10.381, 3.304, 10.749], [8.33, 2.752, 14.101], [5.067, 0.638, 13.271], [8.358, 1.677, 8.358], [8.595, 7.397, 7.651], [8.01, 4.345, 7.463], [4.209, 5.45, 9.934], [7.079, 8.586, 5.698], [9.661, 0.597, 10.125], [4.397, 6.359, 8.575], [4.321, 5.8, 7.078], [3.776, 4.505, 14.114], [8.676, 9.975, 10.765], [8.942, 8.801, 9.693], [7.904, 4.755, 12.437], [8.351, 6.249, 11.96], [0.946, 1.65, 8.34], [9.304, 7.373, 9.139], [2.76, 8.645, 8.109], [5.919, 1.474, 9.543], [5.069, 2.052, 12.521], [8.089, 6.135, 5.472], [7.242, 4.876, 6.119], [4.9, 5.736, 13.839], [4.601, 2.397, 9.588], [7.165, 10.227, 11.062], [6.336, 0.711, 5.216], [1.473, 7.06, 12.157], [2.694, 5.37, 10.477], [6.229, 2.314, 7.255], [5.093, 6.016, 11.135], [4.434, 3.141, 13.543], [0.662, 1.818, 6.729], [0.393, 9.435, 6.122], [3.767, 2.085, 8.19], [6.037, 2.273, 5.658], [2.039, 2.406, 6.153], [8.977, 3.139, 7.927], [6.831, 1.205, 8.256], [0.665, 0.906, 9.751], [0.237, 0.528, 5.823], [6.647, 10.227, 7.635], [4.456, 2.57, 5.517], [3.451, 2.866, 6.772], [5.352, 6.72, 12.555], [1.895, 8.942, 5.68], [1.774, 5.531, 11.835], [9.952, 2.892, 6.644], [6.951, 3.549, 5.146], [3.434, 4.455, 7.055], [9.718, 8.455, 5.529], [8.378, 7.651, 6.064], [4.1, 1.952, 11.119], [1.066, 2.14, 10.746], [3.227, 8.516, 6.535], [4.66, 8.137, 12.711], [0.459, 4.611, 11.505], [9.993, 9.138, 14.881], [3.613, 6.975, 6.208], [6.535, 2.572, 12.092], [4.814, 3.985, 9.607], [6.135, 9.835, 6.138], [8.75, 6.367, 10.349], [0.512, 7.299, 8.973], [6.972, 7.057, 12.444], [0.296, 9.447, 7.735], [5.799, 5.492, 6.512], [7.973, 3.117, 12.591], [1.492, 9.938, 9.943], [1.493, 0.197, 22.324], [5.327, 8.951, 21.845], [5.969, 9.027, 18.163], [0.124, 0.201, 23.797], [0.942, 7.241, 19.952], [9.33, 1.947, 23.424], [1.492, 7.197, 22.323], [9.33, 8.945, 23.427], [3.37, 4.23, 15.673], [9.398, 3.483, 19.649], [4.054, 7.001, 16.821], [6.445, 0.13, 20.261], [5.373, 7.2, 23.803], [6.098, 7.532, 16.825], [8.184, 0.197, 23.853], [5.366, 5.539, 19.729], [2.604, 1.947, 22.04], [0.225, 5.286, 19.67], [4.054, 0.334, 19.629], [8.681, 3.528, 16.748], [0.125, 7.2, 23.798], [8.184, 3.698, 23.851], [4.077, 8.946, 23.428], [6.741, 7.197, 22.329], [6.377, 5.553, 17.948], [0.077, 5.453, 21.84], [9.619, 8.488, 16.703], [7.852, 1.947, 22.041], [8.244, 10.272, 16.719], [8.902, 8.62, 18.75], [7.966, 4.199, 18.397], [1.492, 3.697, 22.323], [4.773, 8.846, 19.826], [8.184, 7.196, 23.854], [5.373, 0.199, 23.802], [7.853, 5.448, 22.04], [0.883, 7.435, 16.771], [5.266, 1.974, 19.513], [7.855, 8.946, 22.041], [5.373, 3.699, 23.803], [4.076, 5.446, 23.429], [1.365, 3.64, 20.28], [1.379, 2.176, 17.936], [4.077, 1.946, 23.43], [7.69, 10.352, 18.668], [3.882, 6.867, 19.617], [0.078, 8.951, 21.841], [5.326, 5.452, 21.846], [2.87, 8.888, 18.825], [0.124, 3.698, 23.796], [2.932, 3.698, 23.851], [6.325, 7.275, 20.27], [9.305, 0.517, 19.66], [0.23, 2.007, 19.736], [4.149, 3.89, 19.153], [6.742, 0.196, 22.33], [6.721, 1.683, 18.178], [9.194, 5.741, 18.562], [6.564, 3.749, 20.117], [2.932, 0.197, 23.852], [2.455, 7.097, 17.999], [0.077, 1.952, 21.838], [2.606, 8.947, 22.037], [1.339, 0.278, 20.204], [9.329, 5.447, 23.425], [6.741, 3.698, 22.329], [5.326, 1.952, 21.845], [2.911, 3.583, 17.596], [1.732, 5.168, 18.22], [2.931, 7.197, 23.85], [0.093, 9.193, 19.646], [2.604, 5.447, 22.039], [0.245, 8.516, 13.13], [3.32, 8.365, 14.838], [5.406, 0.657, 16.012], [4.037, 1.897, 17.664], [0.551, 9.891, 17.795], [3.223, 10.232, 16.321], [9.431, 6.737, 13.038], [6.954, 9.42, 13.298], [8.048, 7.241, 16.221], [2.508, 4.883, 13.164], [9.584, 1.492, 15.798], [2.571, 0.262, 18.032], [8.674, 5.185, 15.001], [1.862, 9.561, 13.226], [5.727, 8.727, 15.35], [9.161, 2.69, 11.599], [9.367, 9.539, 12.177], [3.515, 9.913, 11.627]]}, "structure_after_r2SCAN": {"cell_angstrom": [10.5, 10.5, 29.0], "elements": "O O Si Si O O O O O Si O O O Si Si Si O O Si O Si O O Si O Si O Si O O O O O O O Si Si O Si O Si Si Si O O O Si Si O Si O O O O Si O O Si O O O O O O Si O O O O O Si O Hf O O O O Hf Hf Hf O O O O O Hf O Hf O Hf O O O O Hf Hf O O Hf O O O Hf Hf Hf O O O O Hf O O Hf O O Hf Hf O O O O O O O O Hf O Hf O O O O Hf O O O Hf Hf O Hf O O Hf O Zr Sr Sr O O O O Sr O O Sr Zr Sr O O O O Sr", "tags": "010111000101001111101011001110110110000000100001010000011011101101010011221212221111212121112222121211121222112221121122122111121112122122211212111111111111111111", "positions_angstrom": [[4.548, 9.423, 6.188], [9.812, 3.657, 9.246], [1.286, 8.733, 8.797], [10.454, 3.369, 10.732], [8.018, 2.458, 13.999], [5.169, 0.876, 13.055], [8.358, 1.677, 8.358], [8.595, 7.397, 7.651], [8.01, 4.345, 7.463], [4.509, 5.45, 9.925], [7.079, 8.586, 5.698], [9.698, 0.657, 10.064], [4.397, 6.359, 8.575], [4.321, 5.8, 7.078], [3.969, 4.792, 14.006], [8.778, 9.984, 10.679], [8.781, 8.859, 9.538], [8.213, 4.896, 12.695], [8.607, 6.368, 12.036], [0.946, 1.65, 8.34], [9.301, 7.418, 9.136], [2.76, 8.645, 8.109], [5.858, 1.374, 9.529], [5.121, 2.322, 12.404], [8.089, 6.135, 5.472], [7.242, 4.876, 6.119], [5.131, 5.891, 13.618], [4.667, 2.494, 9.517], [7.371, 10.34, 11.24], [6.336, 0.711, 5.216], [1.722, 7.148, 11.855], [3.045, 5.229, 10.551], [6.229, 2.314, 7.255], [5.528, 6.101, 10.974], [4.539, 3.331, 13.551], [0.662, 1.818, 6.729], [0.393, 9.435, 6.122], [3.767, 2.085, 8.19], [6.037, 2.273, 5.658], [2.039, 2.406, 6.153], [8.977, 3.139, 7.927], [6.831, 1.205, 8.256], [0.723, 0.924, 9.764], [0.237, 0.528, 5.823], [6.647, 10.227, 7.635], [4.456, 2.57, 5.517], [3.451, 2.866, 6.772], [5.645, 6.886, 12.403], [1.895, 8.942, 5.68], [1.974, 5.583, 11.739], [9.952, 2.892, 6.644], [6.951, 3.549, 5.146], [3.434, 4.455, 7.055], [9.718, 8.455, 5.529], [8.378, 7.651, 6.064], [4.116, 2.244, 11.041], [1.102, 2.178, 10.737], [3.227, 8.516, 6.535], [4.854, 8.243, 12.447], [0.646, 4.688, 11.376], [10.291, 9.779, 14.417], [3.613, 6.975, 6.208], [6.528, 2.981, 11.888], [5.118, 4.03, 9.409], [6.135, 9.835, 6.138], [8.854, 6.425, 10.392], [0.512, 7.299, 8.973], [7.265, 7.222, 12.511], [0.296, 9.447, 7.735], [5.799, 5.492, 6.512], [7.976, 3.25, 12.6], [1.532, 9.963, 9.894], [1.849, 0.941, 21.89], [5.683, 9.695, 21.411], [6.33, 9.745, 17.8], [0.48, 0.944, 23.363], [1.236, 7.955, 19.489], [9.686, 2.69, 22.99], [1.848, 7.941, 21.889], [9.686, 9.689, 22.993], [3.631, 4.726, 15.58], [9.708, 4.211, 19.35], [4.417, 7.718, 16.338], [6.839, 0.894, 19.838], [5.729, 7.944, 23.369], [6.446, 8.222, 16.497], [8.54, 0.94, 23.418], [5.768, 6.226, 19.304], [2.96, 2.691, 21.606], [0.519, 6.009, 19.19], [4.418, 0.983, 19.287], [9.123, 3.916, 16.396], [0.481, 7.943, 23.363], [8.54, 4.441, 23.417], [4.433, 9.689, 22.994], [7.097, 7.941, 21.895], [6.796, 6.151, 17.509], [0.433, 6.196, 21.406], [10.038, 9.207, 16.301], [8.208, 2.691, 21.607], [8.628, 10.936, 16.305], [9.27, 9.303, 18.337], [8.29, 4.649, 17.996], [1.848, 4.441, 21.889], [5.103, 9.517, 19.413], [8.54, 7.94, 23.42], [5.729, 0.942, 23.368], [8.209, 6.192, 21.606], [1.27, 8.098, 16.153], [5.633, 2.656, 19.166], [8.211, 9.69, 21.607], [5.729, 4.442, 23.369], [4.432, 6.19, 22.995], [1.72, 4.376, 19.79], [1.697, 2.811, 17.571], [4.433, 2.689, 22.996], [8.05, 11.046, 18.232], [4.28, 7.54, 19.077], [0.434, 9.695, 21.406], [5.682, 6.195, 21.412], [3.202, 9.566, 18.38], [0.48, 4.442, 23.361], [3.288, 4.442, 23.417], [6.69, 7.991, 19.828], [9.666, 1.214, 19.214], [0.539, 2.717, 19.333], [4.492, 4.593, 18.952], [7.098, 0.94, 21.896], [7.15, 2.481, 17.829], [9.573, 6.243, 17.878], [6.939, 4.45, 19.724], [3.288, 0.94, 23.418], [2.816, 7.812, 17.486], [0.433, 2.696, 21.404], [2.962, 9.691, 21.603], [1.687, 1.012, 19.772], [9.685, 6.19, 22.991], [7.097, 4.441, 21.895], [5.682, 2.696, 21.411], [3.176, 4.242, 17.48], [2.035, 5.942, 17.783], [3.287, 7.94, 23.416], [0.447, 9.91, 19.23], [2.96, 6.191, 21.605], [0.721, 8.699, 12.873], [3.827, 9.306, 14.439], [5.856, 1.584, 15.543], [4.416, 2.62, 17.427], [0.917, 10.521, 17.344], [3.602, 11.108, 15.929], [9.785, 6.912, 12.987], [7.85, 9.796, 13.56], [8.381, 8.053, 15.795], [2.595, 5.05, 13.168], [10.05, 1.989, 15.305], [2.964, 0.98, 17.667], [9.258, 5.924, 15.108], [2.245, 9.798, 12.688], [6.117, 9.485, 15.102], [9.263, 2.843, 11.692], [9.733, 9.36, 11.827], [4.193, 10.033, 11.143]]}, "run_times": ["melt and quench of 2 cells with the learned potential PET-MAD, 64 runs (162 atoms): 3,407 to 6,170 s each on 4 vCPUs (AMD EPYC).", "r²SCAN relaxation, 128 runs (162 atoms): 111 to 1,262 s each on 16 vCPUs (AMD EPYC, Intel Xeon).", "HSE06 single point, 4 runs (162 atoms): 439 to 702 s each on 16 vCPUs (AMD EPYC)."]}